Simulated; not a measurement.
{"formula": "Ba2AsSe3Br", "space_group": "Pnma", "property": "point defect", "of": {"defect": "La on Ba's site", "site": ["Ba", "4c", 0.1592, 0.25, 0.6901]}, "method": {"name": "HSE06 supercell at one k-point, with the atoms held where r²SCAN+rVV10 left them after a search in PBEsol, and corrected for its size", "program": "VASP 6.6.1, with our DFT code for the band gap and the permittivities, and pydefect 0.10.1 for the correction"}, "notes": ["Charges from +1 to −1 were calculated, in a supercell of 56 atoms whose images lie 12.3 Å apart. There, at one mean-value k-point, away from Γ, VASP relaxed 14 defect structures with PBEsol, and then, with r²SCAN+rVV10, the best at each charge that the defect held. A relaxation stops, often at its first step in the second functional, once it is predicted to gain under 4 meV more in the first or 8 meV in the second, and that gain is counted. One that runs out of steps may have up to 50 meV left. The size correction (after Kumagai and Oba) uses a static permittivity of 9 to 25 by axis. Of two sites it is on the one that is lowest at a charge of +1, by 0.17 eV in PBEsol. Its other charges were started only there, and on another site its levels may differ.", "VASP then ran HSE06 on four of the defect's structures and on the perfect cell, with the atoms held. Those are the states that were stable in r²SCAN or might become so, with any other spin that lay lowest in PBEsol but that neither of the two could hold, and the hybrid hasn't tested any other charge. The valence-band top is the perfect cell's highest level, moved by r²SCAN's step from its k-point to the true top, and the gap of 2.6 eV is HSE06's by our DFT code.", "Where La has a partly filled d or f shell, its levels are less sure, since its structures and spins come from semilocal functionals, and a hybrid too can misplace such a shell.", "This La has its usual valence at a charge of +1, so at −1 the last electrons may be trapped on the host's atoms beside it. Only the nearest neighbours are listed, so longer bonds may be left out.", "The remaining notes are on the crystal's structure and ground state.", "The gap in r²SCAN+rVV10 is typically 20 to 30% too narrow, by our tests."], "caution": "Some of these results are doubtful; see the notes after them.", "values": {"host_band_gap_eV": 2.59, "stable_charges": [1, -1], "transition_levels": [{"charges": "+1/-1", "above_valence_band_eV": 2.04, "below_conduction_band_eV": 0.56}]}, "structure": {"cell": {"a": 12.281, "b": 7.091, "c": 9.993}, "sites": [["Ba", "4c", 0.1291, 0.25, 0.1421], ["Ba", "4c", 0.1592, 0.25, 0.6901], ["As", "4c", 0.4117, 0.25, 0.9715], ["Se", "4c", 0.395, 0.25, 0.2089], ["Se", "8d", 0.209, 0.0017, 0.4175], ["Br", "4c", 0.4479, 0.25, 0.6081]], "relaxed_in": "r²SCAN+rVV10", "starting_structure": "a calculated one from the Open Quantum Materials Database"}, "ground_state": {"method": "r²SCAN+rVV10", "program": "our DFT code", "energy_above_hull_meV_per_atom": 0, "magnetic_order": "none"}, "notes_on_the_results": {"notes": ["As the Fermi level rises through the gap, the defect's charge goes from +1 to −1. (+1/−1) lies 2.04 eV above the valence-band top and 0.56 eV below the conduction-band bottom. It takes more than one electron at once (negative U), and there the charge 0 lies 0.39 eV higher.", "Counting from the valence-band top, the study from r²SCAN+rVV10's energies, in the same gap, has (+1/−1) at 1.94 eV.", "At a charge of +1, it has 2 Br at 3.12 to 3.45 Å, 6 Se at 3.13 to 3.43 Å and 1 As at 3.40 Å, where Ba had 2 Br at 3.29 to 3.64 Å, 6 Se at 3.30 to 3.61 Å and 1 As at 3.44 Å. At a charge of −1, it has 5 Se at 2.87 to 3.31 Å, 2 Br at 3.19 to 3.48 Å and 1 As at 3.38 Å, where Ba had 2 Br at 3.29 to 3.64 Å, 6 Se at 3.30 to 3.61 Å and 1 As at 3.44 Å (of which 1 Se is now 3.92 Å away), and one As atom has moved 1.0 Å away from the defect's site.", "HSE06 often makes so wide a gap too narrow, by a few tenths of an eV or, in the widest, by over 2 eV, so levels may lie further from one edge or both than is given, and one just inside the true gap may be missed."], "on_the_method": {"known_error": "Twenty donors' levels were 0.13 eV from measured ones on average, but the eight deeper than 0.1 eV were 0.3 off and the worst 1.2."}}, "run_times": {"this_property": ["Our DFT code, r²SCAN single point (28 atoms, 12 k-points): 19 s on 4 vCPUs (Intel Xeon).", "Our DFT code, r²SCAN single point (28 atoms, 54 k-points): 11 s on 16 vCPUs (AMD EPYC).", "Our DFT code, r²SCAN single point with band energies, 3 runs (28 atoms): from 14 s (24 k-points, bands at 4 k-points) to 52 s (12 k-points, bands at 49 k-points) on 16 vCPUs (Intel Xeon), summing to 99 s.", "Our DFT code, HSE06 single point with band energies (28 atoms, 12 k-points, bands at 3 k-points): 6.1 min on 32 vCPUs (Intel Xeon).", "Our DFT code, r²SCAN DFPT Γ-point phonons, permittivity and Born charges with their ground state (28 atoms, 24 k-points, 72-point k-mesh for the density and further k-points of its own for the field's response): 9.6 min on 16 vCPUs (Intel Xeon).", "Our DFT code, r²SCAN DFPT Γ-point phonons with their ground state (28 atoms, 72 k-points): 7.7 min on 16 vCPUs (Intel Xeon).", "pydefect, finite-size charge corrections, 21 runs: 2 to 5 s each on 4 vCPUs, summing to 59 s.", "Its runs, timed or not, include those on the perfect crystal, and the semilocal search for the defect's structures."]}}